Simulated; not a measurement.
{"formula": "Zr2Co2In", "space_group": "P4/mbm", "property": "orbital make-up of the electronic states", "method": {"name": "r²SCAN, with Löwdin's projections of the states", "program": "our DFT code", "known_error": "In our tests on 61 crystals, our DFT code and VASP agreed within 0.05 eV on a centre and 1 point on a share nine times in ten, but another choice of orbitals often changes a share by 10 to 60% of itself, and typically moves a centre by 0.1 eV, or by 0.3 for an early metal's d and 0.7 for a metal's p."}, "notes": ["Our DFT code projects the states on free atoms' orbitals, made orthogonal by Löwdin's method, and our own script averages over energy, so counts and shares are approximate.", "A shell's centre is the mean energy of the middle 80% of its filled states, over all its element's atoms, and its marks are the means around their 10% and 90% points. Its count includes its share of the bonds, so a formally empty shell has one too.", "Energies are from the Fermi level, and states are counted down to −12 eV, or −17 for Zr 4d, In 5s and In 5p. A shell may have gaps between its marks, so its centre is a mean and needn't be a level. Weight in a distant band can pull a mark far out, and the centre too.", "Densities of states are of both spins, and are converged to about 5%, except beside narrow peaks and in dips. Those at the Fermi level are averaged over about 0.1 eV, so beside a steep edge they take in its tail.", "The rest of the states lies in shells that aren't named, such as most elements' outer s, or in no orbital, as between the atoms. Most metals' empty p shells aren't projected on, so their neighbours' counts and shares take in part of that weight.", "These states are calculated without spin–orbit coupling, which would split In 5p.", "The remaining notes are on the crystal's structure and ground state.", "r²SCAN puts the magnetic metals Cr, Fe and Co too low in energy beside many of their compounds, so one that has been made can seem unstable, most of all where that element is among its competing phases.", "r²SCAN can give a metal moments that are too large, or that the real one lacks, and can choose the wrong order."], "values": {"filled_shells": {"Zr 4d": {"electrons_per_atom": 3.2, "centre_eV": -2.09, "lower_mark_eV": -4.4, "upper_mark_eV": -0.3}, "Co 3d": {"electrons_per_atom": 7.8, "centre_eV": -2.16, "lower_mark_eV": -3.5, "upper_mark_eV": -0.9}, "In 5s": {"electrons_per_atom": 1.1, "centre_eV": -6.2, "lower_mark_eV": -7.7, "upper_mark_eV": -2.9}, "In 5p": {"electrons_per_atom": 2.5, "centre_eV": -2.64, "lower_mark_eV": -5.4, "upper_mark_eV": -0.5}}, "states_at_the_fermi_level_per_eV_per_atom": 0.74, "mean_states_per_eV_per_atom_in_ranges_from_the_fermi_level": {"−1.5 to 0 eV": 1.08, "−0.3 to 0 eV": 0.87, "0 to 0.3 eV": 0.45, "0 to 1.5 eV": 0.62}, "shares_at_the_fermi_level_percent": {"Zr 4d": 49, "Co 3d": 29, "In 5p": 9, "In 5s": 1, "the rest": 12}, "states_at_the_fermi_level_per_eV_per_atom_of_its_element": {"Zr 4d": 0.9, "Co 3d": 0.54, "In 5s": 0.024, "In 5p": 0.32}}, "structure": {"cell": {"a": 7.229, "c": 3.337}, "sites": [["Zr", "4g", 0.1738, 0.6738, 0], ["Co", "4h", 0.3827, 0.8827, 0.5], ["In", "2b", 0, 0, 0.5]], "relaxed_in": "r²SCAN", "starting_structure": "a calculated one from the Materials Project"}, "ground_state": {"method": "r²SCAN", "program": "our DFT code", "energy_above_hull_meV_per_atom": 1, "magnetic_order": "antiferromagnetic"}, "notes_on_the_results": {"notes": ["Within 1.5 eV of the Fermi level the density of states, per eV and atom and averaged over about 0.1 eV, is highest (1.95) at −1.35 eV. Within 1.5 eV of the Fermi level it is lowest (0.29) at +0.40 eV."]}, "run_times": {"this_property": ["Our DFT code, r²SCAN single point with density of states (10 atoms, 275 k-points, 1,620-point k-mesh for the density of states, spin-polarised): 41 s on 16 vCPUs (AMD EPYC)."]}}